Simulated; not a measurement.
{"material": "amorphous Si₉₅Al₅ oxynitride with 52% N", "family": "silicate glasses and oxynitrides", "design": {"base": "Si", "second": "Al", "second_percent": 5, "third": null, "third_percent": 0, "fourth": null, "fourth_percent": 0, "nitrogen": 52}, "nominal_atomic_percent": {"Al": 1.95, "N": 31.75, "O": 29.3, "Si": 37.0}, "method": "One cell of this glass, which learned potentials quenched from the melt and DFT then relaxed. One cell's values scatter about the glass's. Springs kept the hot anions from pairing. So fast a quench leaves more disorder than a real glass has, and the composition may really crystallise or unmix. VASP then calculated the cells in r²SCAN+rVV10 at one k-point, without spin. A cell counts as relaxed if no force is over 0.15 eV/Å. A learned potential proposes how the ions follow a strain or a field, and directions in which it slides are pinned. That can leave one cell's modulus a fifth too high. The moduli are Voigt's averages, an upper bound. Neighbours are counted within 1.32 times the cation's usual distance to its three nearest anions, and their means are over the cations. The mean bond length averages each kind of bond's median. The formation energy is from the elements' crystals and molecules, whose runs had their own cutoff and k-meshes, with no correction. The electrons' responses are plain r²SCAN's. The spectrum is of independent electrons on a finer mesh, with the empty bands raised by HSE06's shift. Tauc's line is fitted where α is 30,000 to 200,000 per cm, and no gap is given where it ends well below the cells' lowest transitions. The index is at 633 nm, from ε∞ in a finite field, with that spectrum's dispersion.", "check_against_measurements": {"summary": "Against measurements on dense films and bulk glasses of oxides and oxynitrides, this method's mean error, and its root-mean-square error in a change, were: density 1% low and 5% (45 cases); Young's modulus 18% low and 21% (29 cases); index 1% high and 3% (34 cases); dielectric constant κ 3% low and 37% (76 cases); Tauc gap 13% low and 23% (31 cases, and 1 with no value). Over amorphous materials of all sorts, they were 1% high and 2% for 50 bond lengths, and 1% high and 13% for 53 coordination numbers. No formation energy or thermal conductivity was compared.", "properties": {"density": {"bar": "met", "least_change_taken_as_resolved": "12%"}, "Young's modulus": {"bar": "missed, with an error in a change of 21% (23% among films), against a bar of 11% and 64% for predicting no change", "least_change_taken_as_resolved": "26%"}, "refractive index": {"bar": "missed, with an error in a change of 4.1% among films, against a bar of 3.5% and 19% for predicting no change", "least_change_taken_as_resolved": "7%"}, "dielectric constant κ": {"bar": "missed, with an error in a change of 37% (45% among films), against a bar of 15% and 90% for predicting no change", "least_change_taken_as_resolved": "57%"}, "Tauc gap": {"bar": "missed, with an error in a change of 23%, against a bar of 9% and 39% for predicting no change", "least_change_taken_as_resolved": "26%"}, "mean bond length": {"bar": "missed, with an error in a change of 2.7% among films, against a bar of 2% and 22% for predicting no change", "least_change_taken_as_resolved": "4%"}, "mean coordination number": {"bar": "missed, with an error in a change of 13% (15% among films), against a bar of 10% and 69% for predicting no change", "least_change_taken_as_resolved": "17%"}}}, "atoms_in_the_cell": {"Al": 2, "N": 32, "O": 31, "Si": 38}, "density_g_per_cm3": 2.469, "youngs_modulus_gpa": 127.645, "mean_coordination": 3.95, "mean_bond_length_angstrom": 1.698, "formation_energy_ev_per_atom": -1.902, "static_dielectric_constant": 5.247, "refractive_index": 1.692, "tauc_gap_ev": 5.041, "bulk_modulus_gpa": 84.981, "shear_modulus_gpa": 51.072, "electronic_dielectric_constant": 2.807, "hse06_gap_between_levels_at_gamma_ev": 4.748, "failures": [], "structure_from_the_learned_potential": {"cubic_cell_side_angstrom": 11.168, "positions_angstrom": {"Al": [[9.839, 0.564, 2.889], [1.745, 3.316, 5.903]], "N": [[0.968, 1.51, 0.001], [9.765, 10.292, 7.123], [10.846, 1.24, 8.636], [3.981, 5.938, 11.051], [6.3, 2.428, 1.788], [7.127, 0.386, 5.761], [7.36, 0.18, 8.228], [2.633, 1.354, 8.88], [6.336, 5.001, 1.14], [6.447, 0.151, 11.091], [4.109, 1.544, 0.15], [2.445, 3.684, 10.382], [3.824, 10.278, 9.761], [2.676, 0.57, 4.941], [9.994, 6.248, 1.446], [7.118, 4.584, 9.424], [9.734, 3.824, 8.598], [1.631, 3.065, 4.153], [3.404, 5.893, 8.297], [2.169, 7.84, 9.844], [8.52, 0.508, 1.574], [4.652, 0.634, 7.186], [4.614, 3.554, 9.297], [0.717, 9.685, 5.198], [1.38, 7.669, 7.078], [9.191, 10.63, 10.118], [2.901, 10.115, 7.027], [1.994, 10.074, 0.591], [0.858, 10.371, 9.326], [10.727, 10.632, 1.599], [8.408, 6.934, 3.029], [1.482, 0.585, 2.789]], "O": [[0.91, 3.593, 1.734], [8.701, 4.3, 0.001], [3.999, 3.957, 1.61], [10.349, 6.374, 9.979], [9.648, 10.83, 4.416], [3.286, 7.935, 1.274], [2.66, 9.447, 3.273], [7.753, 6.85, 0.078], [8.788, 8.925, 1.071], [4.7, 6.301, 2.768], [6.607, 6.885, 4.858], [9.141, 1.791, 6.756], [10.334, 2.195, 3.219], [6.501, 2.588, 7.566], [4.238, 5.952, 5.347], [5.604, 4.932, 7.191], [3.9, 1.826, 2.901], [9.231, 8.293, 5.258], [0.918, 5.487, 8.394], [4.951, 10.249, 4.949], [4.494, 10.244, 1.318], [8.147, 1.996, 9.967], [7.207, 9.267, 4.076], [0.328, 3.111, 6.769], [8.41, 4.183, 2.707], [0.036, 4.33, 10.726], [10.67, 4.814, 3.642], [6.071, 4.445, 3.805], [6.302, 0.187, 3.006], [1.357, 6.284, 0.635], [3.192, 3.878, 6.535]], "Si": [[1.646, 9.125, 6.523], [4.583, 2.446, 1.577], [9.326, 10.429, 0.704], [0.226, 3.378, 3.227], [7.714, 0.409, 9.881], [1.088, 0.951, 9.512], [8.485, 0.281, 6.855], [6.277, 1.017, 7.191], [7.873, 7.839, 4.367], [3.524, 11.14, 8.303], [10.313, 2.483, 7.623], [4.717, 5.408, 1.373], [5.987, 3.896, 8.361], [6.907, 0.801, 1.607], [2.156, 9.548, 10.133], [1.722, 10.56, 4.035], [1.952, 6.833, 8.365], [8.675, 7.371, 1.348], [10.783, 5.017, 9.155], [4.06, 5.209, 6.8], [2.489, 1.695, 3.644], [6.461, 10.645, 4.44], [8.455, 3.534, 9.741], [7.368, 5.287, 11.006], [10.117, 9.694, 5.46], [3.126, 9.465, 1.714], [2.698, 7.032, 0.099], [3.874, 11.0, 5.873], [11.024, 5.907, 0.241], [10.357, 10.714, 8.78], [1.153, 3.21, 0.2], [5.433, 5.919, 4.215], [6.839, 3.945, 2.421], [0.98, 0.173, 1.188], [3.597, 4.872, 9.728], [3.514, 2.408, 9.945], [4.725, 11.072, 11.083], [9.397, 5.478, 2.856]]}}, "structure_relaxed_by_dft": {"cubic_cell_side_angstrom": 11.158, "positions_angstrom": {"Al": [[9.831, 0.565, 2.89], [1.757, 3.317, 5.9]], "N": [[0.97, 1.508, 0.001], [9.759, 10.277, 7.117], [10.848, 1.236, 8.615], [3.977, 5.935, 11.035], [6.298, 2.43, 1.78], [7.115, 0.372, 5.754], [7.362, 0.183, 8.214], [2.639, 1.351, 8.863], [6.327, 4.996, 1.141], [6.446, 0.15, 11.077], [4.111, 1.535, 0.149], [2.443, 3.675, 10.379], [3.822, 10.266, 9.755], [2.664, 0.596, 4.949], [9.98, 6.228, 1.442], [7.114, 4.568, 9.419], [9.718, 3.816, 8.579], [1.647, 3.09, 4.143], [3.4, 5.896, 8.284], [2.165, 7.834, 9.839], [8.517, 0.502, 1.572], [4.654, 0.63, 7.183], [4.608, 3.551, 9.276], [0.716, 9.686, 5.195], [1.346, 7.671, 7.085], [9.194, 10.618, 10.107], [2.904, 10.103, 7.009], [1.998, 10.068, 0.6], [0.866, 10.362, 9.322], [10.721, 10.616, 1.601], [8.408, 6.934, 3.03], [1.483, 0.604, 2.787]], "O": [[0.877, 3.604, 1.73], [8.694, 4.278, 0.015], [3.992, 3.954, 1.61], [10.331, 6.365, 9.958], [9.626, 10.825, 4.42], [3.256, 7.919, 1.295], [2.651, 9.455, 3.282], [7.75, 6.837, 0.071], [8.777, 8.913, 1.072], [4.692, 6.306, 2.764], [6.592, 6.882, 4.863], [9.148, 1.784, 6.728], [10.333, 2.19, 3.236], [6.504, 2.586, 7.556], [4.218, 5.958, 5.344], [5.607, 4.942, 7.183], [3.907, 1.819, 2.896], [9.205, 8.291, 5.261], [0.932, 5.473, 8.402], [4.935, 10.256, 4.932], [4.499, 10.218, 1.319], [8.16, 1.981, 9.969], [7.185, 9.253, 4.054], [0.338, 3.116, 6.761], [8.397, 4.184, 2.722], [0.032, 4.316, 10.7], [10.657, 4.818, 3.666], [6.044, 4.44, 3.806], [6.297, 0.199, 2.996], [1.353, 6.255, 0.608], [3.213, 3.861, 6.528]], "Si": [[1.641, 9.119, 6.521], [4.584, 2.444, 1.569], [9.322, 10.413, 0.704], [0.226, 3.385, 3.237], [7.716, 0.397, 9.869], [1.097, 0.954, 9.501], [8.484, 0.276, 6.833], [6.276, 1.016, 7.181], [7.856, 7.832, 4.365], [3.522, 11.119, 8.293], [10.308, 2.481, 7.608], [4.708, 5.409, 1.37], [5.987, 3.895, 8.346], [6.909, 0.807, 1.599], [2.158, 9.539, 10.134], [1.713, 10.574, 4.035], [1.946, 6.835, 8.362], [8.661, 7.359, 1.347], [10.769, 5.008, 9.132], [4.058, 5.21, 6.796], [2.493, 1.711, 3.639], [6.449, 10.637, 4.424], [8.453, 3.521, 9.737], [7.36, 5.271, 10.999], [10.109, 9.684, 5.457], [3.122, 9.455, 1.724], [2.693, 7.024, 0.102], [3.868, 11.007, 5.866], [11.003, 5.889, 0.232], [10.358, 10.7, 8.771], [1.15, 3.208, 0.205], [5.413, 5.919, 4.213], [6.828, 3.943, 2.427], [0.98, 0.176, 1.19], [3.589, 4.867, 9.712], [3.515, 2.403, 9.936], [4.725, 11.05, 11.073], [9.39, 5.475, 2.864]]}}, "run_times": ["melt and quench on the learned potential PET-MAD-S 1.6 (with VASP's single points, to correct its pressure), 6 runs (100 to 103 atoms): 3,678 to 7,796 s each on 4 vCPUs (Intel Xeon).", "r²SCAN+rVV10 relaxation in VASP, 6 runs (100 to 103 atoms): 203 to 401 s each on 16 vCPUs (AMD EPYC).", "r²SCAN response to a field in VASP, 4 runs (100 to 103 atoms): 481 to 1,206 s each on 16 vCPUs (AMD EPYC, Intel Xeon).", "r²SCAN+rVV10 force constants in VASP, 4 runs (100 to 103 atoms): 347 to 858 s each on 16 vCPUs (AMD EPYC, Intel Xeon).", "r²SCAN+rVV10 elastic constants in VASP, 6 runs (100 to 103 atoms): 566 to 993 s each on 16 vCPUs (AMD EPYC, Intel Xeon).", "HSE06 levels in VASP, 4 runs (100 to 103 atoms): 84 to 143 s each on 16 vCPUs (AMD EPYC, Intel Xeon).", "r²SCAN optical spectrum in VASP, 4 runs (100 to 103 atoms): 413 to 658 s each on 16 vCPUs (AMD EPYC, Intel Xeon)."]}